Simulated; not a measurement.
{"series": "A molecule breaks one of a surface atom's bonds (the etchant: HCl; the surface: β-Si₃N₄(0001) with 6.0 NH₂ and 6.0 NH per nm²; the site: 1; the bond: to *N (a back bond); the atom's end groups: F₂; the atom's bonds to the solid: 2; the earlier steps: 1 × HF)", "what_changes": "the proton's relay", "about": "These values are gathered from the members' own records, and the series may have further members that aren't given here. A pair of members is compared in the methods that have both. The methods disagree on it if two put it in opposite orders, each by more than any stated margin, and it's otherwise too close to tell if one is within that margin. Signs are counted likewise. A percentage is null where the mean size is within the margin. Agreement between methods doesn't show that they're right.", "quantities": [{"quantity": "the adsorption energy, in eV"}, {"quantity": "the reaction energy, in eV", "methods_and_checks": [{"for": ["H₂O"], "about": "Plane-wave PAW DFT on slabs in VASP 6.6.1, with no zero-point terms. A learned potential proposed the structures, r²SCAN+rVV10 converged them, and any other method is a single point on those. Where 17 saddles from the same search were set against experiments, mostly for small molecules on silicon and metals, r²SCAN+rVV10's energy from the gas was off by 0.38 eV on average (70% of their mean size), and too low in 16. Against seven measured activation energies of eliminations from silanes, halodisilanes and germanes in the gas, r²SCAN+rVV10 with zero-point terms was off by 0.18 eV on average (8%), and missed our mark on the changes between like reactions (0.28 eV off, or about 100% of their mean size). On those molecules ωB97M-V (7%) and CCSD(T) (5%) met our marks. The highest step of one atom's removal didn't predict the measured activation energies of eight whole etches of Si and SiO₂, and missed our mark. Three of those, all by halogens or their atoms, had a stage for which no path to a stable product was found, and the other five were off by 0.8 eV on average (about 80%). These checks, and any counts of repeated searches, are from calculations in our DFT code, another code. The quickest 26 of 28 steps that were searched afresh in both codes had the same sort of outcome, though in one a search found only a part of the path. Their r²SCAN+rVV10 barriers and other energies differed by a mean 0.018 eV (under 2%), and by at most 0.05 eV but for two reaction energies (0.13 and 0.28 eV), whose searches probably found different products. The other 2 weren't compared. RPBE has no dispersion term, so can put a state that dispersion binds, as it does a large adsorbed molecule, far too high. The methods' agreement is therefore also counted without it. A relay comes back unchanged, so it can't change this energy. Any differences here only show which forms of the surface and the product each case's search found."}, {"for": ["NH₃"], "about": "Plane-wave PAW DFT on slabs in VASP 6.6.1, with no zero-point terms. A learned potential proposed the structures, r²SCAN+rVV10 converged them, and any other method is a single point on those. Where 17 saddles from the same search were set against experiments, mostly for small molecules on silicon and metals, r²SCAN+rVV10's energy from the gas was off by 0.38 eV on average (70% of their mean size), and too low in 16. Against seven measured activation energies of eliminations from silanes, halodisilanes and germanes in the gas, r²SCAN+rVV10 with zero-point terms was off by 0.18 eV on average (8%), and missed our mark on the changes between like reactions (0.28 eV off, or about 100% of their mean size). On those molecules ωB97M-V (7%) and CCSD(T) (5%) met our marks. The highest step of one atom's removal didn't predict the measured activation energies of eight whole etches of Si and SiO₂, and missed our mark. Three of those, all by halogens or their atoms, had a stage for which no path to a stable product was found, and the other five were off by 0.8 eV on average (about 80%). These checks, and any counts of repeated searches, are from calculations in our DFT code, another code. The quickest 26 of 28 steps that were searched afresh in both codes had the same sort of outcome, though in one a search found only a part of the path. Their r²SCAN+rVV10 barriers and other energies differed by a mean 0.018 eV (under 2%), and by at most 0.05 eV but for two reaction energies (0.13 and 0.28 eV), whose searches probably found different products. The other 2 weren't compared. RPBE has no dispersion term, so can put a state that dispersion binds, as it does a large adsorbed molecule, far too high. The methods' agreement is therefore also counted without it. A value “on a cluster” is a hybrid's on the slab, corrected to the named method on a cluster that is cut from it, and so isn't independent of that hybrid's. A relay comes back unchanged, so it can't change this energy. Any differences here only show which forms of the surface and the product each case's search found."}], "members": [{"member": "H₂O", "note": "Its own record lists a doubt. It's to the lowest product found. The first search's product gives -0.10 eV in r²SCAN+rVV10. The lowest product also has Si85–N148 formed, and Si85–N99 parted, which its energy includes.", "r²SCAN+rVV10": -1.04, "HSE06-D3(BJ)": -0.95, "rev-vdW-DF2": -0.94, "RPBE": -0.93}, {"member": "NH₃", "note": "Its own record lists a doubt. In its adsorbed state a proton is shared or has passed to a base. It's to the lowest product found. The path's own is -0.59 eV in r²SCAN+rVV10. The lowest product also has Si85–N148 formed, and Si85–N99 parted, which its energy includes.", "r²SCAN+rVV10": -1.04, "HSE06-D3(BJ)": -0.95, "rev-vdW-DF2": -0.94, "RPBE": -0.93}], "agreement": {"margin": 0.03, "all methods but RPBE": {"on_each_member's_sign": {"agree": 2, "disagree": 0}, "on_each_pair's_order": {"agree": 0, "disagree": 0, "too_close_to_tell": 1}}, "all methods": {"on_each_member's_sign": {"agree": 2, "disagree": 0}, "on_each_pair's_order": {"agree": 0, "disagree": 0, "too_close_to_tell": 1}}, "HSE06-D3(BJ) against r²SCAN+rVV10": {"on_each_member's_sign": {"agree": 2, "disagree": 0}, "on_each_pair's_order": {"agree": 0, "disagree": 0, "too_close_to_tell": 1}, "mean_difference": 0.09, "mean_absolute_difference_as_percent_of_the_mean_size": 8.7, "mean_absolute_difference_in_changes_between_members_as_percent_of_their_mean_size": null}, "rev-vdW-DF2 against r²SCAN+rVV10": {"on_each_member's_sign": {"agree": 2, "disagree": 0}, "on_each_pair's_order": {"agree": 0, "disagree": 0, "too_close_to_tell": 1}, "mean_difference": 0.1, "mean_absolute_difference_as_percent_of_the_mean_size": 9.6, "mean_absolute_difference_in_changes_between_members_as_percent_of_their_mean_size": null}, "RPBE against r²SCAN+rVV10": {"on_each_member's_sign": {"agree": 2, "disagree": 0}, "on_each_pair's_order": {"agree": 0, "disagree": 0, "too_close_to_tell": 1}, "mean_difference": 0.11, "mean_absolute_difference_as_percent_of_the_mean_size": 10.6, "mean_absolute_difference_in_changes_between_members_as_percent_of_their_mean_size": null}}}]}